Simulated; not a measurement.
{"formula": "Pt2Si", "space_group": "P-62m", "property": "band gap", "method": {"name": "HSE06, without phonons or spin–orbit coupling", "program": "dft", "known_error": "In our tests HSE06 closed several narrow gaps, of up to 0.3 eV, and an optical one of 0.75 eV. A zero can also be false where the real crystal has a lower symmetry."}, "notes": ["The remaining notes are on the crystal's structure and ground state.", "A real form can lie above another if it is made at high pressure or temperature. DFT can also misrank two forms, as r²SCAN puts rutile above anatase, and hcp Co above bcc."], "values": {"band_gap_eV": 0.0, "band_gap_with_spin_orbit_eV": null}, "structure": {"cell": {"a": 6.474, "c": 3.612}, "sites": [["Pt", "3f", 0.3813, 0, 0], ["Pt", "3g", 0.7238, 0, 0.5], ["Si", "1a", 0, 0, 0], ["Si", "2d", "1/3", "2/3", 0.5]], "relaxed_in": "r²SCAN", "starting_structure": "a calculated one from the Materials Project"}, "ground_state": {"method": "r²SCAN", "program": "dft", "energy_above_hull_meV_per_atom": 122, "band_gap_eV": 0.0, "band_gap_with_spin_orbit_eV": 0.0, "magnetic_order": "none"}, "notes_on_the_results": {"notes": ["HSE06 with spin–orbit coupling wasn't run, since so plain a metal would have no gap with it either.", "The remaining notes are on the crystal's structure and ground state.", "The crystal lies 122 meV per atom above another structure of this formula, a measured one (COD 1539010) in space group I4/mmm."]}, "run_times": {"this_property": ["HSE06 single point with band energies (9 atoms, 200 k-points, bands at 3 k-points): 85 s on 16 vCPUs (AMD EPYC)."]}}